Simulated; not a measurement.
{"formula": "CuMg14ZnO16", "space_group": "Pmmm", "property": "orbital make-up of the electronic states", "method": {"name": "r²SCAN+U (U = 3 eV on Cu), with Löwdin's projections of the states", "program": "our DFT code", "known_error": "In our tests on eleven compounds of Cr to Ni, VASP's U, which acts on other orbitals than our DFT code's, gave the d states 1 to 9 points more of the valence edge, in one made the lowest empty state another band's, and moved the d states' centre up by up to 0.4 eV and the anion's p down by up to 0.6 in the five where those were compared, while another choice of orbitals often changes a share by 10 to 60% of itself."}, "notes": ["Our DFT code projects the states on free atoms' orbitals, made orthogonal by Löwdin's method, and our own script averages over energy, so counts and shares are approximate.", "A shell's centre is the mean energy of the middle 80% of its filled states, over all its element's atoms, and its marks are the means around their 10% and 90% points. Its count includes its share of the bonds, so a formally empty shell has one too.", "What a shell has below the lowest energy that is counted, as in the 2s bands of N, O and F, is left out, so its count can be short.", "In our tests against measurement (in arXiv:1505.05245 and arXiv:2007.11150), r²SCAN put the d states of Zn and Cd 1.6 to 3.2 eV too high.", "Energies are from the valence-band top, and states are counted down to −12 eV, or −17 for Zn 3d. A shell may have gaps between its marks, so its centre is a mean and needn't be a level. Weight in a distant band can pull a mark far out, and the centre too.", "The U lowers the filled states of the shell that it acts on and raises the empty ones, so these figures depend on its size.", "The shares of the highest filled and the lowest empty state are means over any states that are degenerate with them. Those within 0.3 eV can differ, since a flatter band nearby can outweigh that state.", "The rest of the states lies in shells that aren't named, such as most elements' outer s, or in no orbital, as between the atoms. Most metals' empty p shells aren't projected on, so their neighbours' counts and shares take in part of that weight.", "The remaining notes are on the crystal's structure and ground state.", "In our tests on ten oxides and oxychlorides of divalent Cu, the gap in r²SCAN with a U missed measured ones by 0.4 eV on average, and was from 1.0 too narrow to 0.4 too wide.", "r²SCAN+U can choose the wrong magnetic order, or give one to a crystal that really has none.", "With a U, an order of the d orbitals can distort a crystal far more than it really does."], "caution": "The crystal's structure or ground state is in some doubt; see the notes after the results.", "structure": {"cell": {"a": 4.206, "b": 8.353, "c": 8.501}, "sites": [["Cu", "1a", 0, 0, 0], ["Mg", "1c", 0, 0, 0.5], ["Mg", "1e", 0, 0.5, 0], ["Mg", "2o", 0.5, 0.2475, 0], ["Mg", "2p", 0.5, 0.25, 0.5], ["Mg", "2s", 0.5, 0, 0.2511], ["Mg", "2t", 0.5, 0.5, 0.2497], ["Mg", "4u", 0, 0.2479, 0.2511], ["Zn", "1g", 0, 0.5, 0.5], ["O", "1b", 0.5, 0, 0], ["O", "1d", 0.5, 0, 0.5], ["O", "1f", 0.5, 0.5, 0], ["O", "1h", 0.5, 0.5, 0.5], ["O", "2m", 0, 0.2435, 0], ["O", "2n", 0, 0.2503, 0.5], ["O", "2q", 0, 0, 0.2604], ["O", "2r", 0, 0.5, 0.2434], ["O", "4v", 0.5, 0.2502, 0.2495]], "relaxed_in": "r²SCAN+U (U = 3 eV on Cu)", "starting_structure": "a calculated one from the Alexandria database"}, "values": {"filled_shells": {"Cu 3d": {"electrons_per_atom": 9.2, "centre_eV": -3.86, "lower_mark_eV": -5.8, "upper_mark_eV": -1.5}, "Zn 3d": {"electrons_per_atom": 9.9, "centre_eV": -5.02, "lower_mark_eV": -5.8, "upper_mark_eV": -2.7}, "O 2p": {"electrons_per_atom": 5.5, "centre_eV": -2.94, "lower_mark_eV": -5.1, "upper_mark_eV": -1.5}}, "shares_within_0.3_eV_of_the_valence_band_top_percent": {"O 2p": 63, "Cu 3d": 33, "Zn 3d": 1, "the rest": 3}, "shares_within_0.3_eV_of_the_conduction_band_bottom_percent": {"Cu 3d": 66, "O 2p": 29, "the rest": 5}, "shares_of_the_highest_filled_state_percent": {"O 2p": 64, "Cu 3d": 31, "Zn 3d": 2, "the rest": 3}, "shares_of_the_lowest_empty_state_percent": {"Cu 3d": 68, "O 2p": 27, "the rest": 5}}, "ground_state": {"method": "r²SCAN+U", "program": "our DFT code", "energy_above_hull_meV_per_atom": 18, "magnetic_order": "antiferromagnetic"}, "notes_on_the_results": {"notes": ["The remaining notes are on the crystal's structure and ground state.", "The crystal's relaxation began in space group P4/mmm with 32 atoms in the primitive cell, and didn't keep that symmetry.", "The electrons with a U may settle in several states, and this is the lowest that a search found in this cell."]}, "run_times": {"this_property": ["Our DFT code, r²SCAN+U single point with density of states (64 atoms, 48 k-points, 448-point k-mesh for the density of states, spin-polarised): 3.6 min on 16 vCPUs (AMD EPYC)."]}}